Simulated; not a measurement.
{"formula": "CsGdNiO3", "space_group": "Cmcm", "property": "band gap", "method": {"name": "HSE06, without phonons or spin–orbit coupling", "program": "dft", "known_error": "In our tests on 44 magnetic insulators of 3d metals, HSE06 missed the measured gap, mostly an edge of absorption, by 0.7 eV on average, and was usually too wide."}, "notes": ["Whether the gap is direct is judged in the zone of the magnetic cell, which is twice as large as the crystal's primitive cell and folds its bands.", "Excitations within a partly filled d shell can absorb light far below this gap.", "HSE06 with spin–orbit coupling isn't set up here for magnets.", "The remaining notes are on the crystal's structure and ground state.", "r²SCAN+U can choose the wrong magnetic order, or give one to a crystal that really has none."], "caution": "The crystal's structure or ground state is in some doubt; see the notes after the results.", "values": {"band_gap_eV": 3.47, "gap_type": "indirect", "least_direct_gap_eV": 3.55, "band_gap_with_spin_orbit_eV": null, "sizes_of_the_largest_moments_within_atomic_spheres_μB": {"Gd": 6.87, "Ni": 1.6}}, "structure": {"cell": {"a": 3.566, "b": 13.34, "c": 9.311}, "sites": [["Cs", "4c", 0, 0.2798, 0.25], ["Gd", "4a", 0, 0, 0], ["Ni", "4c", 0, 0.5568, 0.25], ["O", "4c", 0, 0.9775, 0.25], ["O", "8f", 0, 0.3958, 0.5551]], "relaxed_in": "r²SCAN+U (U = 2.4 eV on Ni)", "starting_structure": "a calculated one from the Open Quantum Materials Database"}, "ground_state": {"method": "r²SCAN+U", "program": "dft", "energy_above_hull_meV_per_atom": 97, "band_gap_eV": 2.38, "magnetic_order": "antiferromagnetic"}, "notes_on_the_results": {"notes": ["The remaining notes are on the crystal's structure and ground state.", "In rougher runs, whose k-points may differ, another magnetic order lies only 2.8 meV per Gd or Ni atom above the one that is given, and has a gap in r²SCAN+U that is about 0.6 eV narrower."]}, "run_times": {"this_property": ["HSE06 single point with band energies (24 atoms, 18 k-points, bands at 6 k-points, spin-polarised): 44 s on 16 vCPUs (AMD EPYC)."]}}